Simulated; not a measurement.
{"formula": "BaCoTaO5", "space_group": "C2/c", "property": "orbital make-up of the electronic states", "method": {"name": "r²SCAN+U (U = 2.3 eV on Co), with Löwdin's projections of the states", "program": "our DFT code", "known_error": "In our tests on eleven compounds of Cr to Ni, VASP's U, which acts on other orbitals than our DFT code's, gave the d states 1 to 9 points more of the valence edge, in one made the lowest empty state another band's, and moved the d states' centre up by up to 0.4 eV and the anion's p down by up to 0.6 in the five where those were compared, while another choice of orbitals often changes a share by 10 to 60% of itself."}, "notes": ["Our DFT code projects the states on free atoms' orbitals, made orthogonal by Löwdin's method, and our own script averages over energy, so counts and shares are approximate.", "A shell's centre is the mean energy of the middle 80% of its filled states, over all its element's atoms, and its marks are the means around their 10% and 90% points. Its count includes its share of the bonds, so a formally empty shell has one too.", "What a shell has below the lowest energy that is counted, as in the 2s bands of N, O and F, is left out, so its count can be short.", "Energies are from the valence-band top, and states are counted down to −12 eV, or −17 for Ba 5p. A shell may have gaps between its marks, so its centre is a mean and needn't be a level. Weight in a distant band can pull a mark far out, and the centre too.", "The U lowers the filled states of the shell that it acts on and raises the empty ones, so these figures depend on its size.", "The shares of the highest filled and the lowest empty state are means over any states that are degenerate with them. Those within 0.3 eV can differ, since a flatter band nearby can outweigh that state.", "The rest of the states lies in shells that aren't named, such as most elements' outer s, or in no orbital, as between the atoms. Most metals' empty p shells aren't projected on, so their neighbours' counts and shares take in part of that weight.", "The empty d shell of Ba is projected on for the shares, and not for the counts.", "The d shell of Ba is wide enough to take in part of the neighbours' states, so its weight in the filled states can be too high.", "These states are calculated without spin–orbit coupling, which would split Ba 5p and Ta 5d.", "The remaining notes are on the crystal's structure and ground state.", "In our tests on oxides, the gap in r²SCAN with a U missed measured ones by 0.5 eV on average, and was about as often too wide as too narrow.", "r²SCAN+U can choose the wrong magnetic order, or give one to a crystal that really has none."], "caution": "The crystal's structure or ground state is in some doubt; see the notes after the results.", "structure": {"cell": {"a": 6.89, "b": 9.598, "c": 7.521, "beta": 111.81}, "sites": [["Ba", "4e", 0, 0.3307, 0.25], ["Co", "4e", 0, 0.6843, 0.25], ["Ta", "4a", 0, 0, 0], ["O", "4e", 0, 0.0562, 0.25], ["O", "8f", 0.0826, 0.1932, 0.5967], ["O", "8f", 0.1994, 0.438, 0.9126]], "relaxed_in": "r²SCAN+U (U = 2.3 eV on Co)", "starting_structure": "a calculated one from the Alexandria database"}, "values": {"filled_shells": {"Ba 5p": {"electrons_per_atom": 5.9, "centre_eV": -10.34, "lower_mark_eV": -10.5, "upper_mark_eV": -8.7}, "Co 3d": {"electrons_per_atom": 6.8, "centre_eV": -4.49, "lower_mark_eV": -6.4, "upper_mark_eV": -1.0}, "Ta 5d": {"electrons_per_atom": 2.3, "centre_eV": -3.81, "lower_mark_eV": -5.7, "upper_mark_eV": -1.9}, "O 2p": {"electrons_per_atom": 5.1, "centre_eV": -2.45, "lower_mark_eV": -5.0, "upper_mark_eV": -0.7}}, "shares_within_0.3_eV_of_the_valence_band_top_percent": {"O 2p": 65, "Co 3d": 30, "Ba 5d": 1, "Ta 5d": 1, "the rest": 2}, "shares_within_0.3_eV_of_the_conduction_band_bottom_percent": {"Co 3d": 73, "O 2p": 22, "Ta 5d": 3, "Ba 5d": 1, "the rest": 1}, "shares_of_the_highest_filled_state_percent": {"O 2p": 68, "Co 3d": 28, "Ba 5d": 1, "Ta 5d": 1, "the rest": 2}, "shares_of_the_lowest_empty_state_percent": {"Co 3d": 74, "O 2p": 19, "Ta 5d": 5, "Ba 5d": 1, "the rest": 2}}, "ground_state": {"method": "r²SCAN+U", "program": "our DFT code", "energy_above_hull_meV_per_atom": 82, "magnetic_order": "antiferromagnetic"}, "notes_on_the_results": {"notes": ["The highest energy at which Ba 5p holds most of the states is −10.17 eV, and the next band begins 3.55 eV above that.", "The remaining notes are on the crystal's structure and ground state.", "The electrons with a U may settle in several states, and this is the lowest that a search found in this cell."]}, "run_times": {"this_property": ["Our DFT code, r²SCAN+U single point with density of states, 2 runs (32 atoms, 48 k-points, 432-point k-mesh for the density of states, spin-polarised): 7.3 to 8.1 min each on 16 vCPUs (AMD EPYC).", "Of these, the runs added for the analysis of the shells (methods run: r²SCAN+U) used 2.2 vCPU-hours.", "Of these, the runs added for the analysis of the band edges (methods run: r²SCAN+U) used 1.9 vCPU-hours.", "A calculation may also rest on runs that weren't added for it."]}}